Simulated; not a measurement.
{"formula": "Na2In2SiS6", "space_group": "Cc", "property": "the gap in a hybrid whose share of exact exchange follows the crystal's screening", "method": {"name": "a dielectric-dependent hybrid, starting from the crystal as relaxed in r²SCAN", "program": "dft", "run_in": "DD-r²SCANH with spin–orbit coupling", "in_general": "DD-r²SCANH is r²SCAN with a share 1/ε∞ of exact exchange at every range. Elements beyond Ni bring spin–orbit coupling, except beside some lanthanides. Zero-point motion, narrowing wide gaps by up to 1 eV, is omitted. Allowing for both, over 39 solids (Riemelmoser et al., 2026, Nat. Commun. 17, 8323) its mean error was 0.1 eV for gaps under 4.5 eV and 0.4 above. HSE06 rivals it only below 2 eV. The DFT code gives the permittivity and the levels, and our own scripts find the band edges among them.", "caveats": ["This hybrid has no fitted number, but its authors chose r²SCAN as its base by agreement with measured band gaps, and this crystal may have been among those compared."]}, "notes": ["The DFT code calculated the crystal as relaxed in r²SCAN, with no atom moved, in the dielectric-dependent hybrid DD-r²SCANH, which here is r²SCAN with 24.0% exact exchange at every range."], "structure": {"cell": {"a": 12.023, "b": 7.901, "c": 12.318, "beta": 108.26}, "sites": [["Na", "4a", 0, 0.0718, 0], ["Na", "4a", 0.2199, 0.2915, 0.6811], ["In", "4a", 0.0433, 0.4116, 0.3175], ["In", "4a", 0.3606, 0.0524, 0.0157], ["Si", "4a", 0.2978, 0.2176, 0.2592], ["S", "4a", 0.0235, 0.279, 0.4901], ["S", "4a", 0.2235, 0.0071, 0.3188], ["S", "4a", 0.2243, 0.2354, 0.079], ["S", "4a", 0.256, 0.4432, 0.3359], ["S", "4a", 0.421, 0.2045, 0.6333], ["S", "4a", 0.4841, 0.2181, 0.3083]], "relaxed_in": "r²SCAN", "starting_structure": "a measured one from the Crystallography Open Database"}, "values": {"band_gap_by_DD-r²SCANH_in_eV": 4.36, "excess_of_the_least_direct_gap_over_the_band_gap_by_DD-r²SCANH_in_eV": 0, "electronic_permittivity_by_r²SCAN": 4.16}, "notes_on_the_results": {"notes": ["That share is the inverse of the electronic permittivity, which by perturbation theory in r²SCAN is 4.16, the mean of the principal values 3.80, 4.15 and 4.53.", "Band gap in DD-r²SCANH, with spin–orbit coupling: 4.36 eV, direct, at Γ. Without the coupling the band gap is 4.37 eV. The change that the coupling makes was found on a coarser k-mesh."]}, "run_times": {"this_calculation": ["r²SCAN DFPT permittivity and Born charges with their ground state (22 atoms, 30 k-points, further k-points of its own for the field's response): 48 s on 16 vCPUs (Intel Xeon).", "r²SCAN-based global hybrid single point with band energies (22 atoms, 24 k-points, bands at 2 k-points): 96 s on 32 vCPUs (AMD EPYC).", "r²SCAN-based global hybrid single point with band energies (22 atoms, 9 k-points, bands at 5 k-points): 2.2 min on 16 vCPUs (Intel Xeon).", "r²SCAN+SOC single point with band energies (22 atoms, 15 k-points, with a search for the band edges over many further k-points): 34 s on 16 vCPUs (AMD EPYC).", "r²SCAN-based global hybrid+SOC single point with band energies (22 atoms, 9 k-points, bands at 1 k-point): 4.0 min on 32 vCPUs (AMD EPYC).", "Together these used 4.0 vCPU-hours."]}}